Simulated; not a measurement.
{"formula": "(BBrCl2)(BBr3)", "space_group": "Pm", "property": "relaxed structure and formation energy", "method": {"name": "r²SCAN+rVV10", "program": "dft", "known_error": "On crystals of molecules or chains in our tests, it missed measured formation enthalpies by 0.07 eV per atom and volumes by 3% on average. Its competing phases and elements may have used any of our builds. Put on one zero, their energies agreed within 0.13 meV per atom in nine of ten, but about one magnetic run in fifty ended in another state."}, "notes": ["The hull is built from a list of measured and predicted phases of these elements, in the same method. Most of those were relaxed by a learned potential and then loosely by DFT, which in a few left the potential's cell as it was.", "The cohesive energy is relative to free atoms, and not to free molecules.", "A label such as B1 counts that element's sites, in the structure's order.", "Our list of phases has no other structure of this formula, so none was compared.", "In a crystal of molecules, the gap in r²SCAN+rVV10 was typically 35 to 45% narrower than by G₀W₀ in our tests."], "structure": {"cell": {"a": 6.291, "b": 6.605, "c": 6.312, "beta": 119.88}, "sites": [["B", "1a", 0, 0, 0], ["B", "1b", 0.3343, 0.5, 0.6717], ["Br", "1a", -0.015, 0, 0.6922], ["Br", "1a", 0.3087, 0, 0.2922], ["Br", "1a", 0.7057, 0, 0.0147], ["Br", "1b", 0.0219, 0.5, 0.3816], ["Cl", "1b", 0.3516, 0.5, 0.9556], ["Cl", "1b", 0.5998, 0.5, 0.651]], "relaxed_in": "r²SCAN+rVV10", "before_relaxation": {"source": "a calculated one from the Open Quantum Materials Database", "space_group": "Pm", "cell": {"a": 6.62, "b": 8.198, "c": 6.622, "beta": 119.22}, "sites": [["B", "1a", 0, 0, 0], ["B", "1b", 0.3395, 0.5, 0.673], ["Br", "1a", 0.003, 0, 0.7129], ["Br", "1a", 0.2847, 0, 0.2849], ["Br", "1a", 0.7126, 0, 0.0026], ["Br", "1b", 0.0538, 0.5, 0.3871], ["Cl", "1b", 0.3375, 0.5, 0.9352], ["Cl", "1b", 0.6022, 0.5, 0.6717]]}}, "values": {"formation_energy_eV_per_atom": -0.757, "energy_above_hull_meV_per_atom": 3, "cohesive_energy_eV_per_atom": 3.4, "band_gap_eV": 4.04, "gap_is_direct": false, "least_direct_gap_eV": 4.39, "density_g_per_cm3": 3.01, "volume_Å3_per_atom": 28.43, "magnetic_order": "none", "dimensions_of_bonding": 0, "is_polar": true, "nearest_neighbours_Å": {"B–Cl": 1.74, "B–Br": 1.9}, "neighbours": {"B1": "3 Br at 1.90 Å", "B2": "2 Cl at 1.74 Å and 1 Br at 1.91 Å", "Br1, Br2, Br3 and Br4": "1 B at 1.90 to 1.91 Å", "Cl1 and Cl2": "1 B at 1.74 Å"}, "lowest_mixture_of_other_formulas": [{"formula": "BBr3", "space_group": "P6_3/m", "share_of_atoms": 0.6, "formation_energy_eV_per_atom": -0.555, "structure_is_from": "the Materials Project"}, {"formula": "(BBrCl2)(BCl3)", "space_group": "Pm", "share_of_atoms": 0.4, "formation_energy_eV_per_atom": -1.067, "structure_is_from": "OQMD"}], "energy_above_that_mixture_meV_per_atom": 3}, "notes_on_the_results": {"notes": ["DFT reaches this structure both by itself and after a learned potential has taken the relaxation's first steps. No distortion of lower symmetry was looked for, except any that an order of spins or orbitals brings, so the crystal may be unstable against one.", "The strongest bonds, judged by their lengths, form separate BBr₃ and BBrCl₂ groups, and the shortest contact between those is Br–Br at 3.70 Å. That joins two of one kind of part, and not parts of different kinds.", "The formation energy is relative to α-rhombohedral B, solid Br₂ and Cl₂ molecules.", "No moments survive from a start with parallel spins.", "The band gap is indirect, from a point near k = (0.66, 0, −0.33) to a point near k = (0, 0.2, 0). The least direct gap lies at a point near k = (0.34, 0.46, −0.65). Here k is in the reciprocal axes of the conventional cell."]}, "run_times": {"relaxation_and_ground_state": ["The learned potential PET-MAD, first guess at the structure, which DFT may not use (8 atoms): 16 s on 4 vCPUs (AMD EPYC).", "r²SCAN+rVV10 single point, 2 runs (8 atoms, spin-polarised): 21 s (36 k-points) and 24 s (32 k-points) on 4 vCPUs (Intel Xeon).", "r²SCAN+rVV10 relaxation, 3 runs (8 atoms): from 14 s (32 k-points, 2 steps) to 28 s (36 k-points, 7 steps) on 4 vCPUs (Intel Xeon), summing to 64 s.", "r²SCAN+rVV10 relaxation (8 atoms, 180 k-points, 2 steps): 5 s on 16 vCPUs (AMD EPYC).", "r²SCAN+rVV10 single point with band energies (8 atoms, 48 k-points, bands at 112 k-points): 9 s on 16 vCPUs (Intel Xeon).", "r²SCAN+rVV10 single point with band energies, 2 runs (8 atoms, 48 k-points): 15 s (bands at 25 k-points) and 21 s (bands at 43 k-points) on 4 vCPUs (Intel Xeon).", "Together these used 14 vCPU-minutes."]}}